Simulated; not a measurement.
{"formula": "Ni5Pt3", "space_group": "P4/mmm", "property": "optical response and colour of a metal", "method": {"name": "r²SCAN", "program": "dft", "known_error": "In our tests on 21 metals, its reflectance near 633 nm missed the measured one by 4 percentage points in the median, but by 19 to 28 in copper, TiN and AuAl₂, and in an earlier test by 38 in VN."}, "notes": ["The spectrum is that of independent particles, without local fields or spin–orbit coupling. The free electrons' damping isn't calculated, but taken as 0.1 eV. The transitions between bands are smeared by 0.1 eV, and their lifetimes, which would smooth peaks and dips, are left out.", "A reflectance is a flat surface's at normal incidence, and the colour is that of its mirror reflection in daylight. They and ε are means over polarisations. The film is free-standing and has that mean ε, and the sunlight is AM1.5G. The sphere is far smaller than the wavelength, and a value for a range is a mean over photon energy.", "These are the figures of the magnetic order that is given, and can change much with that order. The plasma energy and colour can be far off if the moments are false.", "The lowest plasmon is taken as the first energy at which ε₁ rises through zero with an ε₂ under 2, or under 5 if that zero is sharp.", "The remaining notes are on the crystal's structure and ground state.", "r²SCAN can give a metal moments that are too large, or that the real one lacks, and can choose the wrong order."], "caution": "The crystal's structure or ground state is in some doubt; see the notes after the results.", "values": {"unscreened_plasma_energy_of_free_electrons_eV": 6.67, "least_unscreened_plasma_energy_over_polarisations_eV": 5.88, "polarisation_of_plasmon_and_onset": "across c", "lowest_plasmon_eV": null, "interband_onset_eV": null, "reflectance_percent": {"450 nm": 64, "550 nm": 68, "633 nm": 71, "650 nm": 72}, "permittivity_at_633_nm": {"ε1": -16, "ε2": 20}, "interband_ε2": {"0.5 eV": 81, "0.75 eV": 43, "1 eV": 38, "1.25 eV": 37, "1.5 eV": 31, "2 eV": 19, "3 eV": 12, "5 eV": 5.5}, "plasmonic_quality_−ε1/ε2_at_633_nm": 0.8, "colour_CIELAB": {"L*": 86, "a*": 1, "b*": 3, "C*": 4}, "sunlight_absorbed_by_an_opaque_piece_percent": 26, "daylight_through_a_10_nm_film_percent": 21, "width_of_hyperbolic_range_eV": 0.0, "absorption_of_a_small_sphere_in_water_um2_per_um3": {"400 to 700 nm": 14, "700 to 1350 nm": 2.9}, "mean_interband_ε2_from_800_to_2500_nm": 42}, "structure": {"cell": {"a": 2.68, "c": 13.931}, "sites": [["Ni", "1a", 0, 0, 0], ["Ni", "2g", 0, 0, 0.2601], ["Ni", "2h", 0.5, 0.5, 0.37], ["Pt", "1b", 0, 0, 0.5], ["Pt", "2h", 0.5, 0.5, 0.1299]], "relaxed_in": "r²SCAN", "starting_structure": "a calculated one from the Alexandria database"}, "ground_state": {"method": "r²SCAN", "program": "dft", "energy_above_hull_meV_per_atom": 37, "magnetic_order": "ferromagnetic"}, "notes_on_the_results": {"notes": ["The free electrons' plasma energy is 6.67 eV (7.0 across c and 5.9 along c). The plasmon is given for light polarised across c, where the crystal conducts best. That polarisation's ε₁ first rises through zero at 6.48 eV, but with an ε₂ of 4.4 that is too damped to count as a plasmon. With such a loss a zero counts only if its width is under a fifth of its energy, and this one's width is more than that energy. That polarisation has no plasmon up to 24 eV.", "Up to 8 eV, the mean ε₂ of the transitions between bands has a local peak of 5.1 at 7.0 eV. For light polarised across c, the ε₂ of the transitions between bands is already over 1 at 0.3 eV, the lowest energy that is looked at, so no onset is given.", "The absorption of a small sphere of it in water has no strong, clear peak between 0.5 and 5 eV, but rises to 94 μm² per μm³ by 5 eV. The sphere's plasmon needs ε₁ near −3.5 and a small ε₂.", "From 7.71 eV to 8 eV, the highest that is looked at, ε₁ is negative for one polarisation and positive for another, and that is the widest of several such stretches. But to count as hyperbolic it has to be larger in size than ε₂ in both, and no such range is 0.05 eV wide. Within that stretch it comes nearest at 7.99 eV, where ε is −0.46 + 3.4i across c and 0.24 + 3.7i along c.", "The remaining notes are on the crystal's structure and ground state.", "Another structure of this formula, one from Alexandria in space group Cmmm, lies 23 meV per atom below the crystal."]}, "run_times": {"this_property": ["r²SCAN single point with independent-particle optics (8 atoms, 900 k-points, 73 empty bands, spin-polarised): 47 min on 4 vCPUs (AMD EPYC)."]}}